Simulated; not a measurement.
{"fragment": "C2H5", "formula": "C2H5", "face": "ε-TaN(10-11)", "about": "Part of a network of reactions for the thermal atomic layer deposition of TaN on itself. The slab was cut from the crystal at rev-vdW-DF2's lattice (a = 5.210, c = 2.913 Å), and is 9.2 Å thick, with its lowest 58% of atoms held and N outermost. In rev-vdW-DF2 it had the lowest surface energy of 12 endings with the film's own formula, of 4 low-index faces that aren't polar, each in its smallest cell. In rev-vdW-DF2's tests of this slab with Cl, CO and an adatom, a finer k-mesh than the energies' moved an energy of adsorption by up to 0.02 eV (0.7%), a wider cell (where the site was the same) by 0.006 eV (0.3%), and more held layers by 0.03 eV (1.1%), where the percentages are of those energies' mean size. Vibrations are taken on a rigid slab, so by the reduced mass the stretch of a bond to one of its N, other than H's, can be a quarter or more too low. The film is taken to be this form of the crystal, though it may grow in another, or be amorphous.", "method": "Plane-wave PAW DFT. rev-vdW-DF2 made the structures and vibrations, from starts that learned potentials proposed, and r²SCAN+rVV10, optB88-vdW and RPBE are single points on those structures. optB88-vdW is close kin to rev-vdW-DF2, so their agreement shows little, and RPBE has no dispersion, so it binds large fragments too weakly. A star marks what is adsorbed. Each fragment is alone in its cell on a clean face, where a film that grows is crowded and rough. Energies are electronic, with no zero-point energy unless they say so. The slab is Ta48N48, with its lowest 56 atoms held, in a cell of 1.12 nm² by 25 Å, with a dipole correction. Its k-mesh is 2×2 shifted for structures and 3×3 shifted for energies, which are extrapolated from a Gaussian smearing of 0.2 eV. Each energy had a search for lower electronic states. rev-vdW-DF2's also tested for a magnet, and the other methods have spin only where it found one. Free molecules and solids were relaxed in rev-vdW-DF2 too, in cells and meshes of their own, and each method has one cutoff for them and the slab. Atoms count as bonded within 1.22 times the sum of their covalent radii plus 0.1 Å, and hollows of different stacking aren't told apart. Wavenumbers are with the slab held still, so by the reduced mass the stretch of a bond to one of its atoms is too low, by up to about half where that atom is much the lighter.", "search": "The learned potential PET-MAD relaxed 40 starts, which were made by docking it at random sites. It then tried 16 changes to the lowest. Another learned potential relaxed 96 more starts. DFT relaxed 5 of the proposed structures.", "known_errors": ["Against 9 binding energies of H, O and small molecules on Ru, Rh and Ir, derived from measurements, the mean absolute error was 0.33 eV (29% of the mean size) in rev-vdW-DF2, 0.49 (43%) in r²SCAN+rVV10, 0.33 (29%) in optB88-vdW and 0.29 (25%) in RPBE. In rev-vdW-DF2, all of them were too strong. RPBE's error is mostly that of NH₃ and two alkanes, which it binds too weakly or not at all. In rev-vdW-DF2, 7 differences between them of over 0.2 eV (0.61 on average) were 25% off, and 100% had the right sign. So rev-vdW-DF2 missed our pass mark (0.2 eV and 25%, with differences under 50% off and 85% right in sign). Trends between faces are barely tested. No measured case had a halogen, a precursor or a large ligand, or was on Mo or a compound.", "A random 75 early fragments were searched again, about three times as hard and from another seed. In rev-vdW-DF2 that found a state over 0.1 eV lower (3% of a mean formation energy) in 6 of them, by at most 0.8 eV. The larger ones among them had had about 50 to 65 starts on PET-MAD, where later ones have 112."], "first_starts_that_became_something_else_on_PET-MAD": {"C2H4* + H*": 1}, "formation_energy_eV": {"reaction": "2 CH4(g) → C2H5* + 1.5 H2(g)", "rev-vdW-DF2": 0.11, "r²SCAN+rVV10": 0.07, "optB88-vdW": 0.11, "RPBE": 1.04, "range": "0.97 eV, 292% of their mean size (0.04 eV without RPBE)", "signs": "agree"}, "in_rev-vdW-DF2": {"bonded": "C to 2 Ta; C to 1 Ta; H to 1 Ta", "bonds_to_the_slab_Å": {"C1–Ta(s)": [2.31, 2.58], "C4–Ta(s)": [2.49], "H5–Ta(s)": [2.05]}, "own_bonds_Å": {"C1–H2": 1.1, "C1–H3": 1.1, "C1–C4": 1.53, "C4–H5": 1.16, "C4–H6": 1.1, "C4–H7": 1.1}, "bader_charge_e": -0.46, "bader_charges_e": {"C1": -0.46, "H2": 0.01, "H3": 0.02, "C4": -0.07, "H5": -0.07, "H6": 0.06, "H7": 0.04}, "work_function_eV": {"clean": 4.28, "with_it": 3.81}, "d_band_centre_of_the_bonded_atoms_when_clean_eV": 0.93, "largest_move_of_a_slab_atom_Å": 0.06, "wavenumbers_cm-1": "104 128 227 243 327 439 628 887 899 1004 1121 1168 1346 1369 1392 1570 2410 2958 2969 3017 3033", "poses_and_their_eV_above_it_on_the_structures_mesh": [["C to 2 Ta; C to 1 Ta; H to 1 Ta", 0.0], ["C to 2 Ta; H to 1 Ta", 0.27], ["C to 1 Ta", 0.29], ["C to 2 Ta; H to 1 Ta", 0.38]], "structure_Å": "C1 0.00 0.00 1.05; H2 1.01 0.17 1.44; H3 -0.25 -1.06 1.17; C4 -1.02 0.82 1.85; H5 -1.34 1.84 1.43; H6 -0.60 1.16 2.81; H7 -1.97 0.30 2.01; Ta(s) 0.53 -1.11 -1.21; Ta(s) -0.72 1.54 -0.51"}, "run_times": ["a search for a fragment's poses with the learned potential PET-MAD (103 atoms): 159 s on 16 vCPUs (AMD EPYC).", "relaxations with a learned potential, and not DFT (103 atoms): 14 s on one shared H100.", "rev-vdW-DF2 relaxation of a slab, 6 runs (96 to 103 atoms): 72 to 308 s each on 16 vCPUs (AMD EPYC, Intel Xeon).", "rev-vdW-DF2 single point on a slab, with a search for lower electronic states, 3 runs (96 to 103 atoms): 51 to 1,028 s each on 16 vCPUs (AMD EPYC, Intel Xeon).", "r²SCAN+rVV10 single point on a slab, with a search for lower electronic states, 2 runs (96 to 103 atoms): 253 to 514 s each on 16 vCPUs (AMD EPYC, Intel Xeon).", "optB88-vdW single point on a slab, with a search for lower electronic states, 2 runs (96 to 103 atoms): 78 to 257 s each on 16 vCPUs (AMD EPYC, Intel Xeon).", "RPBE single point on a slab, with a search for lower electronic states, 2 runs (96 to 103 atoms): 92 to 153 s each on 16 vCPUs (AMD EPYC, Intel Xeon).", "rev-vdW-DF2 force constants of an adsorbate by finite differences in the DFT code, 2 runs (103 atoms): 595 to 883 s each on 16 vCPUs (AMD EPYC, Intel Xeon)."]}